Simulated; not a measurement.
{"material": "amorphous C₅₆H₄₄ at 2.308 g/cm³", "nominal_atomic_percent": {"C": 56.0, "H": 44.0}, "how_its_cells_were_made": "Learned potentials (NEPs) cooled 6 melts of about 146 atoms (starting temperature 4000 K) at 8.8 K/ps, at the stated density. Of several coolings of each, the amorphous one of lowest energy was annealed by the learned potential PET-MAD. The amorphous ones were 6 from NEP89. VASP, in r²SCAN+rVV10 without spin, then relaxed each glass's atoms at 0 K. Springs hindered gas molecules from forming while it was hot. The density is an input. So fast a quench leaves far more dangling bonds than a real film has, and the composition may really crystallise or unmix.", "cell": "Number 4 of 6. One cell's values scatter about the glass's.", "atoms_in_the_cell": {"C": 82, "H": 64}, "structure": {"method": "A learned potential's quench, last relaxed in r²SCAN+rVV10 by our DFT code.", "cubic_cell_side_angstrom": 9.106, "positions_angstrom": {"C": [[0.08, 2.7, 7.68], [4.6, 3.64, 4.1], [0.85, 0.01, 5.81], [5.33, 7.28, 8.68], [5.56, 3.35, 1.91], [0.44, 7.24, 0.44], [6.72, 0.71, 5.7], [4.87, 0.06, 7.04], [4.63, 6.26, 0.07], [1.24, 0.09, 7.26], [6.85, 2.88, 2.3], [2.41, 2.52, 1.32], [4.18, 7.15, 3.31], [7.74, 3.68, 3.27], [5.41, 8.93, 1.84], [6.96, 7.6, 6.79], [7.71, 7.68, 3.77], [4.37, 8.05, 7.87], [6.93, 4.08, 4.48], [3.44, 4.12, 4.88], [8.58, 7.18, 1.59], [0.26, 0.51, 3.2], [5.41, 4.27, 0.87], [2.55, 0.17, 2.3], [2.62, 5.03, 4.17], [3.52, 4.09, 6.25], [6.12, 6.46, 2.0], [7.4, 1.49, 6.74], [8.28, 3.5, 8.38], [6.3, 8.08, 3.81], [3.63, 5.43, 6.9], [3.15, 3.55, 2.13], [2.98, 0.78, 8.94], [1.5, 7.23, 4.26], [4.12, 7.81, 4.62], [2.06, 1.26, 7.79], [8.85, 1.55, 4.19], [1.72, 0.5, 3.48], [6.09, 4.29, 8.68], [6.7, 7.5, 9.09], [5.52, 7.75, 5.04], [8.68, 1.9, 6.63], [5.44, 1.04, 8.05], [4.4, 3.03, 2.75], [8.69, 1.03, 0.77], [3.26, 8.7, 5.2], [0.43, 1.41, 5.53], [9.01, 2.91, 3.53], [4.6, 4.11, 8.7], [3.69, 0.48, 6.18], [1.85, 8.64, 4.71], [8.54, 8.28, 2.67], [5.79, 3.18, 4.91], [3.76, 5.34, 8.4], [7.66, 7.89, 8.05], [8.93, 5.14, 5.55], [7.62, 4.49, 5.73], [5.07, 5.66, 1.29], [8.87, 7.01, 8.22], [0.9, 4.24, 0.81], [8.73, 4.35, 0.28], [1.79, 2.07, 5.46], [7.16, 7.0, 1.13], [2.85, 1.66, 6.53], [1.28, 4.9, 2.05], [1.67, 3.15, 0.28], [6.91, 3.2, 8.26], [2.26, 6.15, 4.89], [2.42, 6.16, 6.38], [4.08, 2.89, 8.2], [8.41, 0.52, 2.1], [3.28, 8.43, 8.86], [4.31, 1.62, 8.85], [5.45, 7.66, 2.65], [6.52, 2.01, 7.69], [2.36, 4.6, 2.81], [5.99, 8.6, 6.19], [2.55, 1.18, 1.23], [3.61, 2.9, 6.94], [1.31, 2.46, 8.24], [5.78, 1.67, 4.94], [2.28, 1.78, 4.08]], "H": [[0.01, 8.43, 5.81], [7.67, 7.35, 6.01], [6.65, 1.98, 2.84], [7.79, 1.49, 4.28], [7.82, 6.6, 3.78], [7.91, 8.94, 8.07], [0.55, 3.53, 4.13], [2.08, 2.6, 3.45], [2.43, 7.79, 8.69], [6.42, 6.67, 6.94], [4.55, 5.87, 6.5], [6.41, 0.08, 1.53], [6.0, 0.39, 8.72], [6.47, 5.24, 8.36], [4.33, 1.95, 2.84], [8.71, 6.28, 2.15], [4.79, 1.46, 5.37], [6.52, 5.84, 2.78], [5.72, 6.68, 5.25], [7.76, 3.6, 6.29], [2.4, 7.19, 6.69], [6.35, 0.03, 3.74], [8.16, 7.99, 4.69], [8.03, 4.59, 2.76], [1.58, 5.67, 6.88], [3.96, 7.38, 7.16], [0.45, 7.15, 7.41], [0.46, 7.07, 4.45], [2.76, 5.19, 8.84], [3.31, 7.11, 2.69], [7.43, 2.69, 1.42], [3.34, 1.61, 4.12], [0.06, 5.27, 4.51], [1.64, 3.13, 5.59], [3.48, 4.1, 1.27], [3.57, 8.07, 0.72], [0.91, 8.2, 0.44], [5.06, 0.62, 2.47], [0.33, 0.04, 7.81], [6.93, 5.1, 6.29], [8.94, 2.07, 0.91], [5.62, 1.3, 3.94], [0.41, 2.79, 2.58], [1.24, 6.52, 0.6], [3.54, 9.06, 2.68], [8.01, 4.98, 0.77], [8.99, 6.11, 6.02], [4.7, 1.81, 0.75], [6.43, 5.0, 4.15], [4.81, 8.92, 0.97], [5.6, 3.49, 5.93], [1.59, 7.14, 3.18], [0.58, 5.52, 2.53], [2.18, 8.35, 1.86], [4.91, 4.65, 3.82], [1.78, 8.31, 7.49], [4.42, 6.12, 3.55], [7.48, 0.31, 5.08], [0.6, 4.53, 5.99], [7.54, 1.0, 2.47], [0.44, 0.6, 0.3], [4.22, 5.59, 1.95], [7.83, 1.0, 0.12], [8.53, 5.98, 8.13]]}}, "density": {"method": "It's an input.", "g_per_cm3": 2.31}, "pressure": {"method": "The static pressure at that density, in r²SCAN+rVV10 by our DFT code.", "known_error": "It was within 1.5 GPa of VASP's in 19 films. It depends on the quench, and isn't a prediction of a deposited film's stress.", "caution": "Some of these results are doubtful; see the notes after them.", "gpa": 27.1, "notes_on_the_results": {"caution": ["At this density the quenched network is strongly compressed, so the values below aren't those of a film that is free of stress."]}}, "thermal_conductivity": {"method": "Calculated by the harmonic theory of Allen and Feldman, in r²SCAN+rVV10 without spin, by our plane-wave PAW DFT code. That relaxed the cell's atoms again at its volume, to 0.003 eV/Å, and found its force constants by perturbation theory, at 500 eV and the k-point (¼, ¼, ¼). They were interpolated to 4×4×4 wavevectors. The long-ranged forces of the Born charges are left out in this cell, where the filled and empty levels at that k-point, which may be a defect's, lie within 0.5 eV, and the levels there are smeared by 0.05 eV. A mode's diffusivity sums its couplings to the others by the heat flux, and we gave that sum's delta function a Gaussian's standard deviation of 2.7 meV, which is four spacings of the lower half of the modes. The modes have Bose–Einstein statistics, and the structure is frozen at every temperature. Anharmonicity, the long free paths of sound waves, any electrons' heat and a film's interfaces are left out.", "known_error": "It failed its check, and can read far too low. For 17 films of silicon nitride, silicon and carbon at room temperature, it gave a median 0.7 of the measured value, and 0.4 to 1.0 for eight in ten. It told them apart no better than one constant does. Hydrogenated silicon came out at a third of the measured value, and a bulk diamond-like carbon at under a tenth. Three carbon films read 0.8 to 1.5 at room temperature, and 0.4 to 0.9 at 100 K.", "cautions": ["Some of these results are doubtful; see the notes after them."], "at_300_k_w_per_m_k": 1.4, "along_x_y_and_z_at_300_k_w_per_m_k": [1.46, 1.09, 1.64], "by_temperature_w_per_m_k": {"100 K": 0.383, "150 K": 0.681, "200 K": 0.957, "250 K": 1.2, "300 K": 1.4, "400 K": 1.71, "500 K": 1.93, "600 K": 2.08}, "notes_on_the_results": {"cautions": ["In this cell, halving or doubling the Gaussian changes the value at 100 K by 22%."]}}, "run_times": ["r²SCAN+rVV10 relaxation, perturbation theory and Allen–Feldman sums in our DFT code (146 atoms): 545 s on 16 vCPUs (AMD EPYC)."]}